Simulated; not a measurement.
{"title": "H• breaking the C–C back bond of (*C)₂(*CF)CF, on diamond(100)-(2×1), with one F on each dimer atom", "sort": "a radical's attack on a back bond", "process": "chemical etching, by neutral molecules or atoms in a vacuum, with no ions, light or solvent", "equation": "(*C)₂(*CF)CF + H(g) → (*C)(*CF)CHF + *C•", "notation": "A star marks an atom that is bound to the rest of the solid, a dot a dangling bond, and (g) one molecule or atom in the gas.", "surface": "diamond(100)-(2×1), with one F on each dimer atom. It was made from the H-ended face, with F in place of each H.", "molecules": ["H, hydrogen atom"], "series": [{"series": "A radical breaks one of a surface atom's bonds (the surface: diamond(100)-(2×1), with one F on each dimer atom; the site: 1; the bond: to *C (a back bond); the atom's end groups: F; the atom's bonds to the solid: 3; the atom that the radical attacks: the reacting one)", "what_changes": "the etchant", "here": "H"}, {"series": "A radical breaks one of a surface atom's bonds (the etchant: H; the surface: diamond(100)-(2×1), with one F on each dimer atom; the site: 1; the atom's end groups: F; the atom's bonds to the solid: 3; the atom that the radical attacks: the reacting one; the kind of bond: one to the solid)", "what_changes": "the bond", "here": "to *C (a back bond)"}, {"series": "A radical breaks one of a surface atom's bonds (the etchant: H; the atom's end groups: F; the atom's bonds to the solid: 3; the atom that the radical attacks: the reacting one; the kind of bond: one to the solid)", "what_changes": "the surface and its site, and where an atom has unlike bonds the one that breaks", "here": "diamond(100)-(2×1), with one F on each dimer atom; site 1; (*C)₂(*CF)CF; bond to *C (a back bond)"}, {"series": "A radical breaks one of a surface atom's bonds (the etchant: H; the surface: diamond(100)-(2×1), with one F on each dimer atom; the site: 1; the atom's end groups at first: F; the atom that the radical attacks: the reacting one; the kind of bond: one to the solid; the earlier steps' gas: F₂)", "what_changes": "the number of earlier steps on that atom, and where an atom has unlike bonds the one that breaks", "here": "0, (*C)₂(*CF)CF, bond to *C (a back bond)"}], "method": {"slab": "The slab was cut from the bulk crystal, with 8 atomic layers and a back of H-ended dimers. The lowest 3 layers and their H are held. For this record DFT relaxed all but the 64 held atoms of the slab's 160 (C₁₂₈H₁₆F₁₆), in a periodic cell of 10.06 by 10.06 Å at 90° (1.01 nm²) that is 22.5 Å high.", "dft": "Plane-wave PAW DFT, with a cutoff of 570 eV (around which the plane waves fade out), a 2×2 mesh of k-points shifted from Γ by 0.5 and 0.5 of a step, Gaussian smearing of 0.01 eV and a dipole correction. Each gas is one molecule in a box, at the same cutoff. Structures were converged on r²SCAN+rVV10's own forces, to 0.03 eV/Å unless a doubt says otherwise, by our optimiser, in which a learned potential only chooses the next point. Each energy is then a single point with a search for lower electronic states, magnetic ones included. The values in HSE06-D3(BJ), rev-vdW-DF2, RPBE and ωB97M-V are such single points on r²SCAN+rVV10's structures, and not those methods' own minima or saddles. RPBE has no dispersion term, so can put a state that dispersion binds, as it does a large adsorbed molecule, far too high.", "search": "Paths were searched with the potential PET-MAD (PET-MAD-S 1.6, learned from r²SCAN without spin), with D3(BJ) added. From 2 choices of reacting atoms it relaxed 80 poses with the bonds half made, tried to climb from 2 of them to saddles, and drove the bonds from 26 other starts, and found 2 paths, repeats included. 2 of the lowest paths were then tried in DFT. A path, or another reaction altogether, may exist. Beside those counts, a second search from 22 new starts, with another learned potential, offered DFT one further path. Paths that begin after some other reaction were refused. Products with no other broken bond were also sought from every side of the bond. A further try sought open lines along which to lead the etchant to the bond, but none looked promising in PET-MAD, so DFT followed none.", "zero_point_terms": "They are harmonic, from the vibrations of 9 atoms at and around the reacting bonds, with all the others held.", "warnings": "The optimiser's points go through the program's interface for dynamics, which can warn of a trajectory's energy whenever the search jumps to an unrelated structure. A real change of electronic state at a given structure shows against its single point, and is then listed as a doubt."}, "known_errors": ["For five abstractions of H from silanes and germane by H or Br atoms in the gas, whose measured activation energies are 0.03 to 0.22 eV, r²SCAN+rVV10 and HSE06-D3(BJ) gave no barrier, and CCSD(T) on r²SCAN+rVV10's paths was 67% too low, so all missed our mark. The highest step of one atom's removal didn't predict the measured activation energies of eight whole etches of Si and SiO₂, and missed our mark. Three of those, all by halogens or their atoms, had a stage for which no path to a stable product was found, and the other five were off by 0.8 eV on average (about 80%).", "In a random 44 steps with a whole barrier, a harder search from another seed moved that by a mean 0.04 eV (3%), and lowered no highest saddle by over 0.05 eV, but in two it found only a barrier 0.3 or 0.5 eV (5 or 48%) higher. Of eight with a partial or stray path, it lowered one by 1.05 eV (75% of those barriers' mean). Of 11 with no barrier, it gave a saddle in one. ", "Energies are electronic ones, extrapolated to no smearing, with no zero-point, thermal or entropy terms and no spin–orbit coupling. They hold for this slab and coverage, and the slab's size wasn't varied for this case.", "So the lack of a path doesn't show that this step is hard."], "doubts": ["Semilocal DFT spreads an unpaired electron too widely, which usually lowers a radical's barriers, and can remove them.", "Some of these results are doubtful; see the notes after them."], "reacting_bonds": {"mechanism_searched": "The radical binds to the reacting C atom, and the bond parts. An attack on the bond's other atom is another step.", "where_the_product's_search_began": "directly", "bonds_to_form": ["C113–H161"], "bonds_to_break": ["C113–C102"]}, "outcome": "No path for this step was found, so the barrier is unknown. The search ended thus: “It reacted in another way first.” The product is the lowest that a separate search with the potential found, relaxed by DFT. That was the first search's, and a lower one was then found.", "values": [{"quantity": "barrier", "definition": "No path was found.", "eV": null}, {"quantity": "adsorption energy", "definition": "The energy of the adsorbed complex less that of the reactants apart. It's negative where the gas binds, before it reacts. Only places near the reacting sites were searched.", "eV": {"r²SCAN+rVV10": -0.04, "HSE06-D3(BJ)": -0.02, "rev-vdW-DF2": -0.04, "RPBE": 0.03, "ωB97M-V": 0.01}, "agreement": "The slab's 4 methods with dispersion lie on both sides of zero, and span 0.05 eV.", "zero_point_term_to_add_eV": {"r²SCAN+rVV10": 0.02}}, {"quantity": "reaction energy", "definition": "The energy of the surface after the step less that of the reactants apart. It's negative where the step releases energy.", "eV": {"r²SCAN+rVV10": 1.19, "HSE06-D3(BJ)": 1.44, "rev-vdW-DF2": 1.3, "RPBE": 1.71, "ωB97M-V": 1.43}, "agreement": "The slab's 4 methods with dispersion agree on the sign, and span 0.25 eV, or 21% of r²SCAN+rVV10's value. RPBE, without dispersion, has the same sign as r²SCAN+rVV10.", "zero_point_term_to_add_eV": {"r²SCAN+rVV10": 0.32}}, {"quantity": "reaction energy to the lowest product found", "definition": "The same equation's energy, to the lowest product found, which DFT had met while it tried other paths or forms, at this or a like site, and relaxed again here. No path to that product is given. This case's series take this value. Its route or site: directly. In it C98 is bonded to C81, C82 and C125; C113 is bonded to H161, F145, C116 and C102; H161 is bonded to C113.", "eV": {"r²SCAN+rVV10": 0.97, "HSE06-D3(BJ)": 1.25, "rev-vdW-DF2": 1.06, "RPBE": 1.39, "ωB97M-V": 1.26}, "agreement": "The slab's 4 methods with dispersion agree on the sign, and span 0.29 eV, or 30% of r²SCAN+rVV10's value. RPBE, without dispersion, has the same sign as r²SCAN+rVV10."}], "states": {"about": "All of these are r²SCAN+rVV10's, unless a key names another method. An atom's number is its place in the cell, and a bonded neighbour is any atom within about 1.3 times the sum of the covalent radii, which at a saddle can be a mere contact. Energies count from the surface before the step, with any arriving gas far away. Stiff vibrations are the harmonic ones above 1300 cm⁻¹, of the atoms around the reacting bonds alone. Atoms' moments are Hirshfeld's. A slab's gap and edges are those of the whole thin slab at its k-points, surface states and underside included, so they aren't the material's own. Those points omit Γ, so they can overstate even the slab's gap, and serve only to compare states. The dipole is the whole cell's, and is positive where its positive end is on top.", "in_order": [{"state": "the surface before the step", "is": "a minimum", "lengths_Å": {"C113–C102": 1.54}, "bonded_neighbours_Å": {"C102": "C85 1.53, C117 1.54, C113 1.54, C86 1.56", "C113": "F145 1.35, C102 1.54, C98 1.54, C116 1.62"}, "bader_charges_e": {"C102": -0.01, "C113": 0.66}, "gap_eV": {"r²SCAN+rVV10": 4.16, "HSE06-D3(BJ)": 4.56}, "band_edges_from_the_vacuum_eV": {"r²SCAN+rVV10": {"highest_filled": -8.59, "lowest_empty": -4.43}, "HSE06-D3(BJ)": {"highest_filled": -9.35, "lowest_empty": -4.79}}, "dipole_e_Å": -2.33}, {"state": "the arriving gas", "is": "an atom of H", "bonded_neighbours_Å": {"H161": "none"}, "bader_charges_e": {"H161": 0.0}, "moments_muB": {"molecule": 1.0, "H161": 1.0}}, {"state": "the adsorbed complex", "is": "a minimum off the path, the lowest that was found with the gas whole, which may lie at another site", "energy_eV": -0.04, "lengths_Å": {"H161–F146": 2.92, "H161–F158": 2.93}, "bonded_neighbours_Å": {"F146": "C114 1.35", "F158": "C126 1.35", "H161": "none"}, "bader_charges_e": {"F146": -0.65, "F158": -0.65, "H161": 0.01}, "moments_muB": {"cell": 1.0, "H161": 0.95}, "gap_eV": {"r²SCAN+rVV10": 3.55, "HSE06-D3(BJ)": 3.86}, "dipole_e_Å": -2.33}, {"state": "the surface after the step", "is": "a minimum", "energy_eV": 1.19, "lengths_Å": {"C113–H161": 1.08, "C113–C102": 2.44}, "stiff_vibrations_per_cm": [1305, 1421, 1598, 3162], "bonded_neighbours_Å": {"C102": "C86 1.48, C85 1.48, C117 1.49", "C113": "H161 1.08, F145 1.35, C116 1.56, C98 1.61", "H161": "C113 1.08"}, "bader_charges_e": {"C102": -0.03, "C113": 0.63, "H161": 0.11}, "moments_muB": {"cell": 1.0, "C102": 0.56}, "gap_eV": {"r²SCAN+rVV10": 2.43, "HSE06-D3(BJ)": 3.19}, "band_edges_from_the_vacuum_eV": {"r²SCAN+rVV10": {"highest_filled": -7.27, "lowest_empty": -4.84}, "HSE06-D3(BJ)": {"highest_filled": -7.91, "lowest_empty": -4.72}}, "dipole_e_Å": -2.24}]}, "structures": {"about": "Positions in Å of the reacting groups and the atoms that hold them, with the vacuum along +z. The minima and saddles are r²SCAN+rVV10's. The slab is periodic in its plane, so two bonded atoms may be printed a cell apart.", "the surface before the step": "C85 8.80 7.59 11.31; C86 8.80 10.07 11.49; C98 6.29 8.75 12.31; C102 8.80 8.75 12.31; C113 7.55 8.37 13.12; C116 7.55 6.75 13.10; C117 10.06 8.37 13.12; F145 7.55 8.81 14.39", "the surface after the step": "C85 8.79 7.61 11.33; C86 8.83 10.09 11.47; C98 6.25 8.71 12.40; C102 8.97 8.81 12.20; C113 7.11 8.09 13.61; C116 7.52 6.66 13.15; C117 10.10 8.41 13.09; F145 7.95 8.90 14.30; H161 6.43 7.82 14.40"}, "notes_on_the_results": {"doubts": ["One of the potential's lowest adsorbed complexes reacted as DFT relaxed it, by this step or another, so there may be a way with no barrier."]}, "run_times": ["r²SCAN+rVV10 relaxation, with the learned potential PET-MAD choosing the steps, 8 runs (160 to 161 atoms): 65 to 1,432 s each on 16 vCPUs (AMD EPYC, Intel Xeon, Intel Xeon 6975P-C).", "r²SCAN+rVV10 single point, with a search for lower electronic states, 11 runs (160 to 161 atoms): 104 to 1,071 s each on 16 vCPUs (AMD EPYC, AMD EPYC 9755, Intel Xeon, Intel Xeon 6975P-C).", "search for the step's paths with the learned potential PET-MAD and D3(BJ), 2 runs (161 atoms): 5,231 to 5,761 s each on 16 vCPUs (AMD EPYC, Intel Xeon).", "starts for a second search with the learned potential PET-MAD and D3(BJ), 2 runs (161 atoms): 194 to 366 s each on 8 vCPUs (AMD EPYC, Intel Xeon).", "searches for saddles and their ends with a learned potential, and not DFT, 2 runs (161 atoms): 10 to 181 s each on one shared H100.", "single points on a second search's paths with the learned potential PET-MAD and D3(BJ), 2 runs (161 atoms): 38 to 54 s each on 4 vCPUs (AMD EPYC, Intel Xeon).", "r²SCAN+rVV10 relaxation of a molecule in the DFT code, with the learned potential PET-MAD choosing the steps (1 atoms): 28 s on 8 vCPUs (AMD EPYC).", "r²SCAN+rVV10 single point of a molecule in the DFT code, with a search for lower electronic states (1 atoms): 33 s on 8 vCPUs (AMD EPYC).", "r²SCAN+rVV10 search for saddles and their ends in the DFT code, with the learned potential PET-MAD choosing the steps, 2 runs (161 atoms): 1,291 to 11,184 s each on 16 vCPUs (AMD EPYC).", "search for the lowest product with the learned potential PET-MAD and D3(BJ) (161 atoms): 735 s on 16 vCPUs (Intel Xeon).", "rev-vdW-DF2 single point of a molecule in the DFT code, with a search for lower electronic states (1 atoms): 14 s on 8 vCPUs (AMD EPYC).", "RPBE single point of a molecule in the DFT code, with a search for lower electronic states (1 atoms): 9 s on 8 vCPUs (AMD EPYC).", "HSE06-D3(BJ) single point of a molecule in the DFT code, with a search for lower electronic states (1 atoms): 10 s on 8 vCPUs (AMD EPYC).", "ωB97M-V single point of a molecule in the DFT code, with a search for lower electronic states (1 atoms): 30 s on 8 vCPUs (AMD EPYC).", "rev-vdW-DF2 single point, with a search for lower electronic states, 4 runs (160 to 161 atoms): 97 to 246 s each on 16 vCPUs (AMD EPYC, AMD EPYC 9755, Intel Xeon, Intel Xeon 6975P-C).", "RPBE single point, with a search for lower electronic states, 4 runs (160 to 161 atoms): 75 to 253 s each on 16 vCPUs (AMD EPYC, AMD EPYC 9755, Intel Xeon).", "HSE06-D3(BJ) single point, with a search for lower electronic states, 4 runs (160 to 161 atoms): 20 to 31 s each on one H100.", "ωB97M-V single point, with a search for lower electronic states, 4 runs (160 to 161 atoms): 46 to 51 s each on one H100.", "r²SCAN+rVV10 force constants by finite differences in the DFT code, 7 runs (160 to 161 atoms): 283 to 2,740 s each on 16 vCPUs (AMD EPYC, Intel Xeon).", "r²SCAN+rVV10 force constants by finite differences in the DFT code (1 atoms): 32 s on 8 vCPUs (AMD EPYC).", "rev-vdW-DF2 single points on 3 structures in the DFT code, with a search for lower electronic states (161 atoms): 471 s on 16 vCPUs (AMD EPYC).", "RPBE single points on 3 structures in the DFT code, with a search for lower electronic states (161 atoms): 526 s on 16 vCPUs (Intel Xeon).", "HSE06-D3(BJ) single points on 3 structures in the DFT code, with a search for lower electronic states (161 atoms): 69 s on one H100.", "ωB97M-V single points on 3 structures in the DFT code, with a search for lower electronic states (161 atoms): 154 s on one H100.", "single points of a molecule or a capped cluster in HSE06-D3(BJ), ωB97M-V, r²SCAN+rVV10, in a triple-zeta basis, in the DFT code, 5 runs (1 to 29 atoms): 4 to 66 s each on 8 vCPUs (AMD EPYC, AMD EPYC 9755, Intel Xeon).", "CCSD(T) of a molecule or a capped cluster in a triple-zeta basis, with MP2 in a quadruple-zeta one, in the DFT code, 4 runs (28 to 29 atoms): 421 to 4,544 s each on 16 vCPUs (AMD EPYC, Intel Xeon).", "CCSD(T) of a molecule or a capped cluster in a triple-zeta basis, with MP2 in a quadruple-zeta one, in the DFT code (1 atoms): 3 s on 8 vCPUs (AMD EPYC).", "search for open lines to the bond with the learned potential PET-MAD and D3(BJ) (161 atoms): 536 s on 16 vCPUs (AMD EPYC).", "search for an intact product with the learned potential PET-MAD and D3(BJ) (161 atoms): 477 s on 16 vCPUs (Intel Xeon)."]}